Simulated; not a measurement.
{"series": "Sc(cyclo[C(CH2)CHCHCHCH])(MeCp)* (MeCp is methylcyclopentadienyl, C6H7), on the clean faces of conductors", "what_changes": "the face", "about": "These values are gathered from the members' own records, and the series may have further members that aren't given here. A pair of members is compared in the methods that have both. The methods disagree on it if two put it in opposite orders, each by more than any stated margin, and it's otherwise too close to tell if one is within that margin. Signs are counted likewise. A percentage is null where the mean size is within the margin. Agreement between methods doesn't show that they're right.", "quantities": [{"quantity": "the energy of Sc(solid) + 12 CH4(g) → Sc(cyclo[C(CH2)CHCHCHCH])(MeCp)* + 17.5 H2(g), in eV", "methods_and_checks": ["Plane-wave PAW DFT. rev-vdW-DF2 made the structures and vibrations, from starts that learned potentials proposed, and r²SCAN+rVV10, optB88-vdW and RPBE are single points on those structures. optB88-vdW is close kin to rev-vdW-DF2, so their agreement shows little, and RPBE has no dispersion, so it binds large fragments too weakly. A star marks what is adsorbed. Each fragment is alone in its cell on a clean face, where a film that grows is crowded and rough. Energies are electronic, with no zero-point energy unless they say so. Against 9 binding energies of H, O and small molecules on Ru, Rh and Ir, derived from measurements, the mean absolute error was 0.33 eV (29% of the mean size) in rev-vdW-DF2, 0.49 (43%) in r²SCAN+rVV10, 0.33 (29%) in optB88-vdW and 0.29 (25%) in RPBE. In rev-vdW-DF2, all of them were too strong. RPBE's error is mostly that of NH₃ and two alkanes, which it binds too weakly or not at all. In rev-vdW-DF2, 7 differences between them of over 0.2 eV (0.61 on average) were 25% off, and 100% had the right sign. So rev-vdW-DF2 missed our pass mark (0.2 eV and 25%, with differences under 50% off and 85% right in sign). Trends between faces are barely tested. No measured case had a halogen, a precursor or a large ligand, or was on Mo or a compound. In all 26 whole reactions that were checked against tabulated enthalpies (of metal halides, carbonyls and RuO₄), all four methods put the way from the gaseous precursor to the film too far uphill, by a mean 1.6 to 1.9 eV a molecule (47% to 57% of the mean size). Their spread doesn't show this error, and how it's shared among the steps is unknown."], "members": [{"member": "Al₃Sc(111)", "rev-vdW-DF2": 9.43, "r²SCAN+rVV10": 10.85, "optB88-vdW": 9.29, "RPBE": 12.73}, {"member": "ScSi(010)", "rev-vdW-DF2": 8.88, "r²SCAN+rVV10": 10.33, "optB88-vdW": 8.66, "RPBE": 12.52}], "agreement": {"margin": 0.05, "all methods but RPBE": {"on_each_member's_sign": {"agree": 2, "disagree": 0}, "on_each_pair's_order": {"agree": 1, "disagree": 0}}, "all methods": {"on_each_member's_sign": {"agree": 2, "disagree": 0}, "on_each_pair's_order": {"agree": 1, "disagree": 0}}, "r²SCAN+rVV10 against rev-vdW-DF2": {"on_each_member's_sign": {"agree": 2, "disagree": 0}, "on_each_pair's_order": {"agree": 1, "disagree": 0}, "mean_difference": 1.43, "mean_absolute_difference_as_percent_of_the_mean_size": 15.7, "mean_absolute_difference_in_changes_between_members_as_percent_of_their_mean_size": 5.5}, "optB88-vdW against rev-vdW-DF2": {"on_each_member's_sign": {"agree": 2, "disagree": 0}, "on_each_pair's_order": {"agree": 1, "disagree": 0}, "mean_difference": -0.18, "mean_absolute_difference_as_percent_of_the_mean_size": 2.0, "mean_absolute_difference_in_changes_between_members_as_percent_of_their_mean_size": 14.5}, "RPBE against rev-vdW-DF2": {"on_each_member's_sign": {"agree": 2, "disagree": 0}, "on_each_pair's_order": {"agree": 1, "disagree": 0}, "mean_difference": 3.47, "mean_absolute_difference_as_percent_of_the_mean_size": 37.9, "mean_absolute_difference_in_changes_between_members_as_percent_of_their_mean_size": 61.8}}}]}